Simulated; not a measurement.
{"formula": "K3Ra2UO6", "space_group": "C2/m", "property": "band gap", "method": {"name": "HSE06, without phonons or spin–orbit coupling", "program": "dft", "known_error": "We have no test on such magnets, and in our tests on four magnetic dioxides of actinides HSE06 missed the measured gap by 0.3 eV on average."}, "notes": ["Spin–orbit coupling, which is left out, splits a partly filled f shell, and may change this gap markedly.", "The remaining notes are on the crystal's structure and ground state.", "Nearly all the compounds of Ra from which the hull is built are copies of like elements' compounds, so a missing competing phase is likelier than usual.", "The ground state's moments on uranium are the spins alone, without the orbital moments that spin–orbit coupling brings. The real moments on uranium, and their order, may be quite different, or they may vanish.", "r²SCAN+U can choose the wrong magnetic order, or give one to a crystal that really has none."], "caution": "The crystal's structure or ground state is in some doubt; see the notes after the results.", "structure": {"cell": {"a": 6.701, "b": 11.711, "c": 6.58, "beta": 109.97}, "sites": [["K", "2a", 0, 0, 0], ["K", "4g", 0, 0.3476, 0], ["Ra", "4h", 0, 0.1679, 0.5], ["U", "2d", 0, 0.5, 0.5], ["O", "4i", 0.2916, 0, 0.6933], ["O", "8j", 0.2005, 0.3659, 0.7005]], "relaxed_in": "r²SCAN+U (U = 1 eV on uranium)", "starting_structure": "a guess, made by putting other elements into another crystal's structure, with its cell estimated from like compounds, by learned potentials and a fit to DFT's volumes"}, "values": {"band_gap_eV": 3.06, "gap_type": "direct", "valence_top_at": "Γ", "conduction_bottom_at": "Γ", "least_direct_gap_eV": 3.06, "band_gap_with_spin_orbit_eV": null, "sizes_of_the_largest_moments_within_atomic_spheres_μB": {"U": 0.89}}, "ground_state": {"method": "r²SCAN+U", "program": "dft", "energy_above_hull_meV_per_atom": 0, "band_gap_eV": 2.15, "band_gap_with_spin_orbit_eV": 2.02, "magnetic_order": "ferromagnetic", "kind_of_order_is_decided_in_this_method": false}, "notes_on_the_results": {"notes": ["Both edges belong to the majority spin.", "HSE06 with spin–orbit coupling isn't set up here for magnets. The change that the coupling makes in r²SCAN+U would leave a gap of 2.93 eV, but what it does to this partly filled shell there needn't hold in HSE06.", "The remaining notes are on the crystal's structure and ground state.", "The magnetic order is undecided, since the lowest states are too close to rank with confidence."]}, "run_times": {"this_property": ["HSE06 single point with band energies, 2 runs (12 atoms, 36 k-points, bands at 4 k-points, spin-polarised): 3.5 to 3.8 min each on 32 vCPUs (Intel Xeon).", "PBEsol+U single point, 2 runs (12 atoms, 18 k-points, spin-polarised): 18 to 19 s each on 4 vCPUs (Intel Xeon).", "PBEsol+U search for the lowest filling of the orbitals (12 atoms, 18 k-points, spin-polarised, light settings): 95 s on 4 vCPUs (Intel Xeon).", "Together these used 4.0 vCPU-hours."]}}